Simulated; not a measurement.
{"formula": "Ba7PdBi2O2", "space_group": "I4/mmm", "property": "relaxed structure and formation energy", "method": {"name": "r²SCAN+rVV10", "program": "dft"}, "notes": ["A learned potential took the relaxation's first steps, and DFT finished it. No distortion of lower symmetry was looked for, except any that an order of spins or orbitals brings, so the crystal may be unstable against one.", "The values with spin–orbit coupling rest on a further run, with no atom moved and the spins started along c. All the others leave it out.", "The hull is built from a list of measured and predicted phases of these elements, in the same method. Most of those were relaxed by a learned potential and then loosely by DFT, which in a few left the potential's cell as it was.", "In our tests the cohesive energies of 22 transition metals missed by 0.4 eV per atom on average, and a compound carries its elements' errors in proportion.", "Without spin–orbit coupling, which lowers free atoms of Tl, Pb, Bi and Po, the cohesive energy is too high.", "The states at the Fermi level are averaged over about 0.1 eV.", "A label such as Ba1 counts that element's sites, in the structure's order.", "The formation energy is relative to bcc Ba, fcc Pd (ferromagnetic in r²SCAN+rVV10, unlike the real metal; the moments lower that metal by about 10 meV per Pd atom), rhombohedral Bi and O₂ molecules.", "Our list of phases has no other structure of this formula, so none was compared."], "caution": "Some of these results are doubtful; see the notes after them.", "values": {"formation_energy_eV_per_atom": -1.508, "energy_above_hull_meV_per_atom": 77, "cohesive_energy_eV_per_atom": 4.08, "band_gap_eV": 0.0, "states_at_fermi_level_per_eV_per_atom": 0.41, "unenhanced_sommerfeld_coefficient_mJ_per_K2_per_mol_of_atoms": 0.96, "density_g_per_cm3": 6.19, "volume_Å3_per_atom": 33.92, "magnetic_order": "ferromagnetic", "kind_of_order_is_decided_in_this_method": false, "net_moment_μB_per_formula_unit": 0.78, "formation_energy_with_spin_orbit_eV_per_atom": -1.5, "band_gap_with_spin_orbit_eV": 0.0, "dimensions_of_bonding": 3, "is_polar": false, "nearest_neighbours_Å": {"Ba–O": 2.66, "Ba–Bi": 3.57, "Ba–Pd": 3.74}, "neighbours": {"Ba1": "2 O at 2.73 Å (180° apart), 8 Ba at 3.74 Å and 4 Pd at 3.76 Å", "Ba2": "1 O at 2.99 Å and 5 Bi (1 at 3.57 and 4 at 3.80 Å)", "Ba3": "2 O at 2.66 Å (176° apart), 2 Bi at 3.65 Å, 6 Ba (2 at 3.74 and 4 at 3.76 Å) and 2 Pd at 3.74 Å", "Pd": "12 Ba (8 at 3.74 and 4 at 3.76 Å) [cuboctahedron]", "Bi": "9 Ba (1 at 3.57, 4 at 3.65 and 4 at 3.80 Å)", "O": "6 Ba (4 at 2.66, 1 at 2.73 and 1 at 2.99 Å) [OBa₆ octahedron, uneven bonds]"}, "lowest_mixture_of_other_formulas": [{"formula": "Ba4Bi2O", "space_group": "I4mm", "share_of_atoms": 0.583, "formation_energy_eV_per_atom": -1.729, "structure_is_from": "the Materials Project"}, {"formula": "Ba2Pd", "space_group": "R3m", "share_of_atoms": 0.25, "formation_energy_eV_per_atom": -0.415, "structure_is_from": "OQMD"}, {"formula": "BaO", "space_group": "Fm-3m", "share_of_atoms": 0.167, "formation_energy_eV_per_atom": -2.831, "structure_is_from": "the Materials Project"}], "energy_above_that_mixture_meV_per_atom": 77}, "structure": {"cell": {"a": 5.311, "c": 28.861}, "sites": [["Ba", "2a", 0, 0, 0], ["Ba", "4e", 0, 0, 0.1981], ["Ba", "8g", 0, 0.5, 0.0912], ["Pd", "2b", 0, 0, 0.5], ["Bi", "4e", 0, 0, 0.3218], ["O", "4e", 0, 0, 0.0944]], "relaxed_in": "r²SCAN+rVV10", "before_relaxation": {"source": "a calculated one from the Alexandria database", "space_group": "I4/mmm", "cell": {"a": 5.435, "c": 29.063}, "sites": [["Ba", "2a", 0, 0, 0], ["Ba", "4e", 0, 0, 0.1986], ["Ba", "8g", 0, 0.5, 0.0922], ["Pd", "2b", 0, 0, 0.5], ["Bi", "4e", 0, 0, 0.3225], ["O", "4e", 0, 0, 0.0949]]}}, "notes_on_the_results": {"notes": ["The magnetic order is undecided, since no order with opposed spins was tried. DFT often gives a metal weak moments that the real one lacks, so this one's may not be real.", "Its states at the Fermi level have no value with spin–orbit coupling, since the ground state and the further runs with it and without it don't all have the same net moment, which may or may not be the coupling's doing."], "on_the_method": {"known_error": "On compounds with a large volume per atom in our tests, it missed measured formation enthalpies by 0.06 eV per atom and volumes by 1.7% on average. Its competing phases and elements may have used any of our builds. Put on one zero, their energies agreed within 0.13 meV per atom in nine of ten, but about one magnetic run in fifty ended in another state."}}, "run_times": {"relaxation_and_ground_state": ["The learned potential PET-MAD, first guess at the structure, which DFT may not use (12 atoms): 13 s on 4 vCPUs (AMD EPYC).", "r²SCAN+rVV10 single point, 2 runs (12 atoms): 11 s (100 k-points, light settings) and 47 s (25 k-points, spin-polarised) on 4 vCPUs (Intel Xeon).", "r²SCAN+rVV10 single point, 4 runs (12 atoms): from 7 s (100 k-points, spin-polarised, light settings) to 18 s (256 k-points, spin-polarised) on 16 vCPUs (AMD EPYC), summing to 41 s.", "r²SCAN+rVV10 relaxation, 3 runs (12 atoms): from 14 s (100 k-points, 5 steps) to 24 s (100 k-points, spin-polarised, 6 steps) on 16 vCPUs (AMD EPYC), summing to 52 s.", "r²SCAN+rVV10 single point with band energies (12 atoms, 256 k-points, bands at 91 k-points, spin-polarised): 27 s on 16 vCPUs (AMD EPYC).", "r²SCAN+rVV10 single point with density of states (12 atoms, 49 k-points, 392-point k-mesh for the density of states, spin-polarised): 14 s on 16 vCPUs (AMD EPYC).", "r²SCAN+rVV10+SOC single point with density of states (12 atoms, 49 k-points, 392-point k-mesh for the density of states): 48 s on 16 vCPUs (AMD EPYC).", "Together these used 53 vCPU-minutes."]}}